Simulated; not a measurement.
{"formula": "TlPuI4", "space_group": "C2/m", "property": "band gap", "method": {"name": "HSE06, without phonons or spin–orbit coupling", "program": "dft", "known_error": "We have no test on such magnets, and in our tests on four magnetic dioxides of actinides HSE06 missed the measured gap by 0.3 eV on average."}, "notes": ["Whether the gap is direct is judged in the zone of the magnetic cell, which is twice as large as the crystal's primitive cell and folds its bands.", "Spin–orbit coupling, which is left out, splits a partly filled f shell, and may change this gap markedly.", "The remaining notes are on the crystal's structure and ground state.", "A partly filled 5f shell has several states in r²SCAN, and a calculation can end in one that is up to 0.1 eV per atom above the lowest, with another gap and another ranking of the magnetic orders.", "r²SCAN puts the filled 5f levels of plutonium too high and the empty ones too low, so the real gap may be much wider than r²SCAN's, as it was by 1.5 to 2 eV in our tests of three dioxides.", "r²SCAN+rVV10 can choose the wrong magnetic order, or give one to a crystal that really has none."], "caution": "The crystal's structure or ground state is in some doubt; see the notes after the results.", "structure": {"cell": {"a": 13.846, "b": 4.613, "c": 8.566, "beta": 103.11}, "sites": [["Tl", "2a", 0, 0, 0], ["Pu", "2d", 0, 0.5, 0.5], ["I", "4i", 0.127, 0, 0.3994], ["I", "4i", 0.3652, 0, 0.1645]], "relaxed_in": "r²SCAN+rVV10", "starting_structure": "a calculated one from the Alexandria database"}, "values": {"band_gap_eV": 2.27, "gap_type": "indirect", "least_direct_gap_eV": 2.31, "band_gap_with_spin_orbit_eV": null}, "ground_state": {"method": "r²SCAN+rVV10", "program": "dft", "energy_above_hull_meV_per_atom": 35, "band_gap_eV": 0.99, "band_gap_with_spin_orbit_eV": 0.83, "magnetic_order": "antiferromagnetic"}, "notes_on_the_results": {"notes": ["HSE06 with spin–orbit coupling isn't set up here for magnets. The change that the coupling makes in r²SCAN+rVV10 would leave a gap of 2.10 eV, but what it does to this partly filled shell there needn't hold in HSE06.", "The remaining notes are on the crystal's structure and ground state.", "The ground state's moments on plutonium are the spins alone, without the orbital moments that spin–orbit coupling brings. The real moments on plutonium, and their order, may be quite different, or they may vanish."]}, "run_times": {"this_property": ["HSE06 single point with band energies, 2 runs (12 atoms, 18 k-points, bands at 9 k-points, spin-polarised): 16 to 33 min each on 32 vCPUs (Intel Xeon).", "PBEsol+U single point, 2 runs (12 atoms, 6 k-points, spin-polarised): 18 s to 3.5 min each on 4 vCPUs (Intel Xeon).", "PBEsol+U search for the lowest filling of the orbitals (12 atoms, 6 k-points, spin-polarised, light settings): 2.6 min on 4 vCPUs (Intel Xeon).", "Together these used 26 vCPU-hours."]}}